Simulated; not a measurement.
{"series": "A free film of monoclinic (P2₁/c) ZrO2 with (-111) faces, 6 layers of cations thick, at its crystal's own lattice, with both faces ended alike, doped with 1 × (1 Ge for Zr) in the cell", "what_changes": "the ending", "about": "These values are gathered from the members' own records, and the series may have further members that aren't given here. A pair of members is compared in the methods that have both. The methods disagree on it if two put it in opposite orders, each by more than any stated margin, and it's otherwise too close to tell if one is within that margin. Signs are counted likewise. A percentage is null where the mean size is within the margin. Agreement between methods doesn't show that they're right.", "quantities": [{"quantity": "the segregation energy from the middle to the top layer, in eV for each atom of the first-named dopant", "methods_and_checks": ["Single points, in VASP unless another code is named, on r²SCAN+rVV10 structures that the learned potential PET-MAD searched, at 0 K with static nuclei. One-shot HSE06 is HSE06's energy and levels on r²SCAN+rVV10's orbitals, without self-consistency. Each member is in the lowest form that was found to keep its phase and its dopants' depth, and their sites in those needn't be alike. r²SCAN+rVV10's segregation energies, against 4 estimated from annealed surfaces (Y in ZrO2 and Al2O3, Ca in MgO and Mg in Al2O3): 143% off on average (our mark is 50%), and 3 are too large in size; 4 of 4 have the right sign. This missed our marks. Their trends across dopants, and the solution energies, are unchecked. A search with twice the effort, from another seed, found a lower form, by over 0.05 eV a cell, in 3 of 35 of the dopants' depths that keep their phase. The largest gain was 1.05 eV a cell, or 70% of their mean solution energy."], "members": [{"member": "bare", "r²SCAN+rVV10": -0.689, "r²SCAN": -0.574, "PBEsol": -0.511, "LDA": -0.504, "one-shot HSE06": -0.434}, {"member": "2 × (H2O taken up) on each face", "r²SCAN+rVV10": -0.653, "r²SCAN": -0.651, "PBEsol": -0.55, "LDA": -0.642, "one-shot HSE06": -0.676}], "agreement": {"margin": 0.03, "all methods": {"on_each_member's_sign": {"agree": 2, "disagree": 0}, "on_each_pair's_order": {"agree": 0, "disagree": 1}}, "r²SCAN against r²SCAN+rVV10": {"on_each_member's_sign": {"agree": 2, "disagree": 0}, "on_each_pair's_order": {"agree": 0, "disagree": 1}, "mean_difference": 0.0585, "mean_absolute_difference_as_percent_of_the_mean_size": 8.7, "mean_absolute_difference_in_changes_between_members_as_percent_of_their_mean_size": 313.9}, "PBEsol against r²SCAN+rVV10": {"on_each_member's_sign": {"agree": 2, "disagree": 0}, "on_each_pair's_order": {"agree": 0, "disagree": 1}, "mean_difference": 0.14, "mean_absolute_difference_as_percent_of_the_mean_size": 20.9, "mean_absolute_difference_in_changes_between_members_as_percent_of_their_mean_size": 208.3}, "LDA against r²SCAN+rVV10": {"on_each_member's_sign": {"agree": 2, "disagree": 0}, "on_each_pair's_order": {"agree": 0, "disagree": 1}, "mean_difference": 0.098, "mean_absolute_difference_as_percent_of_the_mean_size": 14.6, "mean_absolute_difference_in_changes_between_members_as_percent_of_their_mean_size": 483.3}, "one-shot HSE06 against r²SCAN+rVV10": {"on_each_member's_sign": {"agree": 2, "disagree": 0}, "on_each_pair's_order": {"agree": 0, "disagree": 1}, "mean_difference": 0.116, "mean_absolute_difference_as_percent_of_the_mean_size": 20.7, "mean_absolute_difference_in_changes_between_members_as_percent_of_their_mean_size": 772.2}}}, {"quantity": "the segregation energy from the middle to the second layer, in eV for each atom of the first-named dopant", "methods_and_checks": ["Single points, in VASP unless another code is named, on r²SCAN+rVV10 structures that the learned potential PET-MAD searched, at 0 K with static nuclei. One-shot HSE06 is HSE06's energy and levels on r²SCAN+rVV10's orbitals, without self-consistency. Each member is in the lowest form that was found to keep its phase and its dopants' depth, and their sites in those needn't be alike. r²SCAN+rVV10's segregation energies, against 4 estimated from annealed surfaces (Y in ZrO2 and Al2O3, Ca in MgO and Mg in Al2O3): 143% off on average (our mark is 50%), and 3 are too large in size; 4 of 4 have the right sign. This missed our marks. Their trends across dopants, and the solution energies, are unchecked. A search with twice the effort, from another seed, found a lower form, by over 0.05 eV a cell, in 3 of 35 of the dopants' depths that keep their phase. The largest gain was 1.05 eV a cell, or 70% of their mean solution energy."], "members": [{"member": "bare", "r²SCAN+rVV10": -0.045, "r²SCAN": -0.036, "PBEsol": -0.042, "LDA": -0.05, "one-shot HSE06": -0.029}, {"member": "2 × (H2O taken up) on each face", "r²SCAN+rVV10": -0.116, "r²SCAN": -0.124, "PBEsol": -0.111, "LDA": -0.11, "one-shot HSE06": -0.109}], "agreement": {"margin": 0.03, "all methods": {"on_each_member's_sign": {"agree": 1, "disagree": 0, "too_close_to_tell": 1}, "on_each_pair's_order": {"agree": 1, "disagree": 0}}, "r²SCAN against r²SCAN+rVV10": {"on_each_member's_sign": {"agree": 2, "disagree": 0}, "on_each_pair's_order": {"agree": 1, "disagree": 0}, "mean_difference": 0.0005, "mean_absolute_difference_as_percent_of_the_mean_size": 10.6, "mean_absolute_difference_in_changes_between_members_as_percent_of_their_mean_size": 23.9}, "PBEsol against r²SCAN+rVV10": {"on_each_member's_sign": {"agree": 2, "disagree": 0}, "on_each_pair's_order": {"agree": 1, "disagree": 0}, "mean_difference": 0.004, "mean_absolute_difference_as_percent_of_the_mean_size": 5.0, "mean_absolute_difference_in_changes_between_members_as_percent_of_their_mean_size": 2.8}, "LDA against r²SCAN+rVV10": {"on_each_member's_sign": {"agree": 2, "disagree": 0}, "on_each_pair's_order": {"agree": 1, "disagree": 0}, "mean_difference": 0.0005, "mean_absolute_difference_as_percent_of_the_mean_size": 6.8, "mean_absolute_difference_in_changes_between_members_as_percent_of_their_mean_size": 15.5}, "one-shot HSE06 against r²SCAN+rVV10": {"on_each_member's_sign": {"agree": 1, "disagree": 0, "too_close_to_tell": 1}, "on_each_pair's_order": {"agree": 1, "disagree": 0}, "mean_difference": 0.0115, "mean_absolute_difference_as_percent_of_the_mean_size": 14.3, "mean_absolute_difference_in_changes_between_members_as_percent_of_their_mean_size": 12.7}}}, {"quantity": "the segregation energy from the second to the top layer, in eV for each atom of the first-named dopant", "methods_and_checks": ["Single points, in VASP unless another code is named, on r²SCAN+rVV10 structures that the learned potential PET-MAD searched, at 0 K with static nuclei. One-shot HSE06 is HSE06's energy and levels on r²SCAN+rVV10's orbitals, without self-consistency. Each member is in the lowest form that was found to keep its phase and its dopants' depth, and their sites in those needn't be alike. r²SCAN+rVV10's segregation energies, against 4 estimated from annealed surfaces (Y in ZrO2 and Al2O3, Ca in MgO and Mg in Al2O3): 143% off on average (our mark is 50%), and 3 are too large in size; 4 of 4 have the right sign. This missed our marks. Their trends across dopants, and the solution energies, are unchecked. A search with twice the effort, from another seed, found a lower form, by over 0.05 eV a cell, in 3 of 35 of the dopants' depths that keep their phase. The largest gain was 1.05 eV a cell, or 70% of their mean solution energy."], "members": [{"member": "bare", "r²SCAN+rVV10": -0.643, "r²SCAN": -0.538, "PBEsol": -0.47, "LDA": -0.454, "one-shot HSE06": -0.405}, {"member": "2 × (H2O taken up) on each face", "r²SCAN+rVV10": -0.536, "r²SCAN": -0.526, "PBEsol": -0.439, "LDA": -0.531, "one-shot HSE06": -0.567}], "agreement": {"margin": 0.03, "all methods": {"on_each_member's_sign": {"agree": 2, "disagree": 0}, "on_each_pair's_order": {"agree": 0, "disagree": 1}}, "r²SCAN against r²SCAN+rVV10": {"on_each_member's_sign": {"agree": 2, "disagree": 0}, "on_each_pair's_order": {"agree": 0, "disagree": 0, "too_close_to_tell": 1}, "mean_difference": 0.0575, "mean_absolute_difference_as_percent_of_the_mean_size": 9.8, "mean_absolute_difference_in_changes_between_members_as_percent_of_their_mean_size": 88.8}, "PBEsol against r²SCAN+rVV10": {"on_each_member's_sign": {"agree": 2, "disagree": 0}, "on_each_pair's_order": {"agree": 1, "disagree": 0}, "mean_difference": 0.135, "mean_absolute_difference_as_percent_of_the_mean_size": 22.9, "mean_absolute_difference_in_changes_between_members_as_percent_of_their_mean_size": 71.0}, "LDA against r²SCAN+rVV10": {"on_each_member's_sign": {"agree": 2, "disagree": 0}, "on_each_pair's_order": {"agree": 0, "disagree": 1}, "mean_difference": 0.097, "mean_absolute_difference_as_percent_of_the_mean_size": 16.5, "mean_absolute_difference_in_changes_between_members_as_percent_of_their_mean_size": 172.0}, "one-shot HSE06 against r²SCAN+rVV10": {"on_each_member's_sign": {"agree": 2, "disagree": 0}, "on_each_pair's_order": {"agree": 0, "disagree": 1}, "mean_difference": 0.104, "mean_absolute_difference_as_percent_of_the_mean_size": 22.8, "mean_absolute_difference_in_changes_between_members_as_percent_of_their_mean_size": 251.4}}}, {"quantity": "the solution energy in the middle, against the dopants' and the host's own compounds, in eV for each atom of the first-named dopant", "methods_and_checks": ["Single points, in VASP unless another code is named, on r²SCAN+rVV10 structures that the learned potential PET-MAD searched, at 0 K with static nuclei. One-shot HSE06 is HSE06's energy and levels on r²SCAN+rVV10's orbitals, without self-consistency. Each member is in the lowest form that was found to keep its phase and its dopants' depth, and their sites in those needn't be alike. r²SCAN+rVV10's segregation energies, against 4 estimated from annealed surfaces (Y in ZrO2 and Al2O3, Ca in MgO and Mg in Al2O3): 143% off on average (our mark is 50%), and 3 are too large in size; 4 of 4 have the right sign. This missed our marks. Their trends across dopants, and the solution energies, are unchecked. A search with twice the effort, from another seed, found a lower form, by over 0.05 eV a cell, in 3 of 35 of the dopants' depths that keep their phase. The largest gain was 1.05 eV a cell, or 70% of their mean solution energy."], "members": [{"member": "bare", "r²SCAN+rVV10": 1.156, "r²SCAN": 1.116, "PBEsol": 1.013, "LDA": 1.077, "one-shot HSE06": 1.107}, {"member": "2 × (H2O taken up) on each face", "r²SCAN+rVV10": 1.132, "r²SCAN": 1.101, "PBEsol": 0.993, "LDA": 1.061, "one-shot HSE06": 1.119}], "agreement": {"margin": 0.03, "all methods": {"on_each_member's_sign": {"agree": 2, "disagree": 0}, "on_each_pair's_order": {"agree": 0, "disagree": 0, "too_close_to_tell": 1}}, "r²SCAN against r²SCAN+rVV10": {"on_each_member's_sign": {"agree": 2, "disagree": 0}, "on_each_pair's_order": {"agree": 0, "disagree": 0, "too_close_to_tell": 1}, "mean_difference": -0.0355, "mean_absolute_difference_as_percent_of_the_mean_size": 3.1, "mean_absolute_difference_in_changes_between_members_as_percent_of_their_mean_size": null}, "PBEsol against r²SCAN+rVV10": {"on_each_member's_sign": {"agree": 2, "disagree": 0}, "on_each_pair's_order": {"agree": 0, "disagree": 0, "too_close_to_tell": 1}, "mean_difference": -0.141, "mean_absolute_difference_as_percent_of_the_mean_size": 12.3, "mean_absolute_difference_in_changes_between_members_as_percent_of_their_mean_size": null}, "LDA against r²SCAN+rVV10": {"on_each_member's_sign": {"agree": 2, "disagree": 0}, "on_each_pair's_order": {"agree": 0, "disagree": 0, "too_close_to_tell": 1}, "mean_difference": -0.075, "mean_absolute_difference_as_percent_of_the_mean_size": 6.6, "mean_absolute_difference_in_changes_between_members_as_percent_of_their_mean_size": null}, "one-shot HSE06 against r²SCAN+rVV10": {"on_each_member's_sign": {"agree": 2, "disagree": 0}, "on_each_pair's_order": {"agree": 0, "disagree": 0, "too_close_to_tell": 1}, "mean_difference": -0.031, "mean_absolute_difference_as_percent_of_the_mean_size": 2.7, "mean_absolute_difference_in_changes_between_members_as_percent_of_their_mean_size": null}}}, {"quantity": "the solution energy in the top layer, against the dopants' and the host's own compounds, in eV for each atom of the first-named dopant", "methods_and_checks": ["Single points, in VASP unless another code is named, on r²SCAN+rVV10 structures that the learned potential PET-MAD searched, at 0 K with static nuclei. One-shot HSE06 is HSE06's energy and levels on r²SCAN+rVV10's orbitals, without self-consistency. Each member is in the lowest form that was found to keep its phase and its dopants' depth, and their sites in those needn't be alike. r²SCAN+rVV10's segregation energies, against 4 estimated from annealed surfaces (Y in ZrO2 and Al2O3, Ca in MgO and Mg in Al2O3): 143% off on average (our mark is 50%), and 3 are too large in size; 4 of 4 have the right sign. This missed our marks. Their trends across dopants, and the solution energies, are unchecked. A search with twice the effort, from another seed, found a lower form, by over 0.05 eV a cell, in 3 of 35 of the dopants' depths that keep their phase. The largest gain was 1.05 eV a cell, or 70% of their mean solution energy."], "members": [{"member": "bare", "r²SCAN+rVV10": 0.467, "r²SCAN": 0.542, "PBEsol": 0.502, "LDA": 0.573, "one-shot HSE06": 0.673}, {"member": "2 × (H2O taken up) on each face", "r²SCAN+rVV10": 0.479, "r²SCAN": 0.451, "PBEsol": 0.443, "LDA": 0.42, "one-shot HSE06": 0.444}], "agreement": {"margin": 0.03, "all methods": {"on_each_member's_sign": {"agree": 2, "disagree": 0}, "on_each_pair's_order": {"agree": 0, "disagree": 0, "too_close_to_tell": 1}}, "r²SCAN against r²SCAN+rVV10": {"on_each_member's_sign": {"agree": 2, "disagree": 0}, "on_each_pair's_order": {"agree": 0, "disagree": 0, "too_close_to_tell": 1}, "mean_difference": 0.0235, "mean_absolute_difference_as_percent_of_the_mean_size": 10.9, "mean_absolute_difference_in_changes_between_members_as_percent_of_their_mean_size": null}, "PBEsol against r²SCAN+rVV10": {"on_each_member's_sign": {"agree": 2, "disagree": 0}, "on_each_pair's_order": {"agree": 0, "disagree": 0, "too_close_to_tell": 1}, "mean_difference": -0.0005, "mean_absolute_difference_as_percent_of_the_mean_size": 7.5, "mean_absolute_difference_in_changes_between_members_as_percent_of_their_mean_size": null}, "LDA against r²SCAN+rVV10": {"on_each_member's_sign": {"agree": 2, "disagree": 0}, "on_each_pair's_order": {"agree": 0, "disagree": 0, "too_close_to_tell": 1}, "mean_difference": 0.0235, "mean_absolute_difference_as_percent_of_the_mean_size": 17.4, "mean_absolute_difference_in_changes_between_members_as_percent_of_their_mean_size": null}, "one-shot HSE06 against r²SCAN+rVV10": {"on_each_member's_sign": {"agree": 2, "disagree": 0}, "on_each_pair's_order": {"agree": 0, "disagree": 0, "too_close_to_tell": 1}, "mean_difference": 0.0855, "mean_absolute_difference_as_percent_of_the_mean_size": 25.5, "mean_absolute_difference_in_changes_between_members_as_percent_of_their_mean_size": null}}}, {"quantity": "the change in the top's vacuum level over the bottom's, with the dopants in the top layer, in eV", "methods_and_checks": [{"for": ["bare"], "about": "Single points, in VASP unless another code is named, on r²SCAN+rVV10 structures that the learned potential PET-MAD searched, at 0 K with static nuclei. One-shot HSE06 is HSE06's energy and levels on r²SCAN+rVV10's orbitals, without self-consistency. Each member is in the lowest form that was found to keep its phase and its dopants' depth, and their sites in those needn't be alike. It hasn't been checked against measurements. A search with twice the effort, from another seed, found a lower form, by over 0.05 eV a cell, in 3 of 35 of the dopants' depths that keep their phase. The largest gain was 1.05 eV a cell, or 70% of their mean solution energy. A doped film often has several nearly tied forms, and which is lowest can change the vacuum's step by 1 eV, or as much as its whole size."}, {"for": ["2 × (H2O taken up) on each face"], "about": "Single points, in VASP unless another code is named, on r²SCAN+rVV10 structures that the learned potential PET-MAD searched, at 0 K with static nuclei. One-shot HSE06 is HSE06's energy and levels on r²SCAN+rVV10's orbitals, without self-consistency. Each member is in the lowest form that was found to keep its phase and its dopants' depth, and their sites in those needn't be alike. It hasn't been checked against measurements. A search with twice the effort, from another seed, found a lower form, by over 0.05 eV a cell, in 3 of 35 of the dopants' depths that keep their phase. The largest gain was 1.05 eV a cell, or 70% of their mean solution energy. With hydrogen on the faces, the levels depend on which of several nearly tied arrangements is lowest. In 33 of our first 94 watered films with several forms, those within 0.1 eV of each other differed by over 0.5 eV in the vacuum's step, and by up to 1.9 eV, or 30% of an ionisation energy. A doped film often has several nearly tied forms, and which is lowest can change the vacuum's step by 1 eV, or as much as its whole size."}], "members": [{"member": "bare", "r²SCAN+rVV10": -0.13, "r²SCAN": -0.13, "PBEsol": -0.11, "LDA": -0.11}, {"member": "2 × (H2O taken up) on each face", "r²SCAN+rVV10": -0.42, "r²SCAN": -0.42, "PBEsol": -0.44, "LDA": -0.47}], "agreement": {"margin": 0.05, "all methods": {"on_each_member's_sign": {"agree": 2, "disagree": 0}, "on_each_pair's_order": {"agree": 1, "disagree": 0}}, "r²SCAN against r²SCAN+rVV10": {"on_each_member's_sign": {"agree": 2, "disagree": 0}, "on_each_pair's_order": {"agree": 1, "disagree": 0}, "mean_difference": 0.0, "mean_absolute_difference_as_percent_of_the_mean_size": 0.0, "mean_absolute_difference_in_changes_between_members_as_percent_of_their_mean_size": 0.0}, "PBEsol against r²SCAN+rVV10": {"on_each_member's_sign": {"agree": 2, "disagree": 0}, "on_each_pair's_order": {"agree": 1, "disagree": 0}, "mean_difference": 0.0, "mean_absolute_difference_as_percent_of_the_mean_size": 7.3, "mean_absolute_difference_in_changes_between_members_as_percent_of_their_mean_size": 13.8}, "LDA against r²SCAN+rVV10": {"on_each_member's_sign": {"agree": 2, "disagree": 0}, "on_each_pair's_order": {"agree": 1, "disagree": 0}, "mean_difference": -0.015, "mean_absolute_difference_as_percent_of_the_mean_size": 12.7, "mean_absolute_difference_in_changes_between_members_as_percent_of_their_mean_size": 24.1}}}]}